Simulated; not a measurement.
{"formula": "Ba12Pt2Bi5", "space_group": "C2/m", "property": "relaxed structure and formation energy", "method": {"name": "r²SCAN+rVV10", "program": "dft"}, "notes": ["The hull is built from a list of measured and predicted phases of these elements, in the same method. Most of those were relaxed by a learned potential and then loosely by DFT, which in a few left the potential's cell as it was.", "In our tests the cohesive energies of 22 transition metals missed by 0.4 eV per atom on average, and a compound carries its elements' errors in proportion.", "Without spin–orbit coupling, which lowers free atoms of Tl, Pb, Bi and Po, the cohesive energy is too high.", "A label such as Ba1 counts that element's sites, in the structure's order.", "The formation energy is relative to bcc Ba, fcc Pt and rhombohedral Bi.", "Our list of phases has no other structure of this formula, so none was compared."], "caution": "Some of these results are doubtful; see the notes after them.", "values": {"formation_energy_eV_per_atom": -0.917, "energy_above_hull_meV_per_atom": 100, "cohesive_energy_eV_per_atom": 3.64, "band_gap_eV": 0.0, "states_at_fermi_level_per_eV_per_atom": 0.15, "unenhanced_sommerfeld_coefficient_mJ_per_K2_per_mol_of_atoms": 0.36, "density_g_per_cm3": 5.53, "volume_Å3_per_atom": 48.7, "magnetic_order": "ferromagnetic", "kind_of_order_is_decided_in_this_method": true, "net_moment_μB_per_formula_unit": 0.98, "formation_energy_with_spin_orbit_eV_per_atom": -0.895, "band_gap_with_spin_orbit_eV": 0.0, "states_at_fermi_level_with_spin_orbit_per_eV_per_atom": 0.2, "dimensions_of_bonding": 3, "is_polar": false, "nearest_neighbours_Å": {"Ba–Pt": 3.05, "Ba–Bi": 3.49}, "neighbours": {"Ba1": "2 Pt at 3.12 Å (97° apart) and 1 Bi at 3.49 Å", "Ba2": "2 Pt at 3.18 Å (87° apart) and 2 Bi at 3.58 and 3.72 Å", "Ba3": "4 Bi at 3.56 to 3.63 Å and 2 Ba at 4.40 and 4.45 Å", "Ba4": "1 Pt at 3.05 Å, 3 Bi (2 at 3.58 and 1 at 3.63 Å) and 7 Ba at 4.25 to 4.45 Å", "Pt": "6 Ba (2 at 3.05, 2 at 3.12 and 2 at 3.18 Å) [octahedron, angles 83 to 93°]", "Bi1": "6 Ba (2 at 3.49 and 4 at 3.56 Å) [octahedron, angles 81 to 99°]", "Bi2 and Bi3": "7 Ba at 3.58 to 3.72 Å"}, "lowest_mixture_of_other_formulas": [{"formula": "Ba5Bi3", "space_group": "P6_3/mcm", "share_of_atoms": 0.421, "formation_energy_eV_per_atom": -1.155, "structure_is_from": "the Materials Project"}, {"formula": "Ba5PtBi2", "space_group": "Pnma", "share_of_atoms": 0.421, "formation_energy_eV_per_atom": -1.009, "structure_is_by_analogy": true}, {"formula": "Ba2Pt", "space_group": "R-3m", "share_of_atoms": 0.158, "formation_energy_eV_per_atom": -0.668, "structure_is_from": "Alexandria"}], "energy_above_that_mixture_meV_per_atom": 100}, "structure": {"cell": {"a": 19.255, "b": 9.033, "c": 11.109, "beta": 106.69}, "sites": [["Ba", "4i", 0.0057, 0, 0.8166], ["Ba", "4i", 0.4978, 0, 0.7908], ["Ba", "8j", 0.1464, 0.2563, 0.5684], ["Ba", "8j", 0.1655, 0.2636, 0.0877], ["Pt", "4g", 0, 0.2587, 0], ["Bi", "2c", 0, 0, 0.5], ["Bi", "4i", 0.2983, 0, 0.6427], ["Bi", "4i", 0.3104, 0, 0.1619]], "relaxed_in": "r²SCAN+rVV10", "before_relaxation": {"source": "a calculated one from the Alexandria database", "space_group": "C2/m", "cell": {"a": 19.407, "b": 9.173, "c": 11.293, "beta": 106.74}, "sites": [["Ba", "4i", 0.0082, 0, 0.8155], ["Ba", "4i", 0.4992, 0, 0.7919], ["Ba", "8j", 0.1461, 0.256, 0.5682], ["Ba", "8j", 0.1658, 0.267, 0.0897], ["Pt", "4g", 0, 0.2569, 0], ["Bi", "2c", 0, 0, 0.5], ["Bi", "4i", 0.2986, 0, 0.6412], ["Bi", "4i", 0.3078, 0, 0.1605]]}}, "notes_on_the_results": {"notes": ["DFT reaches this structure both by itself and after a learned potential has taken the relaxation's first steps. No distortion of lower symmetry was looked for, except any that an order of spins or orbitals brings, so the crystal may be unstable against one.", "The values with spin–orbit coupling rest on a further run, with no atom moved and the spins started along c. All the others leave it out. In our tests on four compounds of Pb, formation energies lay 0.12 eV per atom below measured enthalpies on average without the coupling, and 0.03 below with it. The coupling's change in the states at the Fermi level is only rough, above all near a band's edge, since its tetrahedra aren't corrected for the bands' curvature. The states vary steeply with energy near the Fermi level, so their average can be far from the density at that level itself.", "The states at the Fermi level are averaged over about 0.1 eV. Its bands overlap so little that this average may be what gives it most of them, so they and the Sommerfeld coefficient are only rough.", "DFT often gives a metal weak moments that the real one lacks, so this one's may not be real.", "It has no gap, as the valence and conduction bands overlap, by at least 0.04 eV.", "With spin–orbit coupling it has no gap, as the valence and conduction bands, of both spins together, overlap by at least 0.06 eV. Without it there is none, as they overlap by at least 0.04 eV. The two overlaps come from different k-points, so a change in them needn't all be the coupling's.", "Its bands, in r²SCAN+rVV10, touch or overlap only slightly, and that functional can close a real gap."], "on_the_method": {"known_error": "On compounds with a large volume per atom in our tests, it missed measured formation enthalpies by 0.06 eV per atom and volumes by 1.7% on average. Its competing phases and elements may have used any of our builds. Put on one zero, their energies agreed within 0.13 meV per atom in nine of ten, but about one magnetic run in fifty ended in another state."}}, "run_times": {"relaxation_and_ground_state": ["The learned potential PET-MAD, first guess at the structure, which DFT may not use (19 atoms): 15 s on 4 vCPUs (AMD EPYC).", "r²SCAN+rVV10 single point, 12 runs (19 atoms): from 11 s (15 k-points, spin-polarised) to 2.3 min (50 k-points, spin-polarised, light settings) on 16 vCPUs, summing to 11 min.", "r²SCAN+rVV10 relaxation, 6 runs (19 atoms): from 60 s (48 k-points, 6 steps) to 5.4 min (120 k-points, spin-polarised, 6 steps) on 16 vCPUs (Intel Xeon), summing to 14 min.", "r²SCAN+rVV10 single point with band energies, 4 runs (19 atoms, 120 k-points, spin-polarised): from 4.1 min (bands at 27 k-points) to 6.7 min (bands at 88 k-points) on 16 vCPUs (Intel Xeon), summing to 20 min.", "r²SCAN+rVV10 single point with density of states (19 atoms, 30 k-points, 240-point k-mesh for the density of states, spin-polarised): 2.6 min on 16 vCPUs (Intel Xeon).", "r²SCAN+rVV10+SOC single point with density of states (19 atoms, 30 k-points, 240-point k-mesh for the density of states): 8.8 min on 16 vCPUs (Intel Xeon).", "r²SCAN+rVV10+SOC single point with band energies (19 atoms, 30 k-points, bands at 14 k-points): 4.9 min on 16 vCPUs (Intel Xeon).", "Together these used 17 vCPU-hours."]}}